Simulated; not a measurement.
{"material": "amorphous Y₂O₃ on Si", "family": "amorphous insulators on silicon, germanium and other cubic channels", "design": {"channel": "Si", "host": "Y", "guest": null, "share": 0.3, "nitrogen": 0}, "what": "one periodic stack of partly crystallised Y₂O₃ and Si(001), with two interfaces", "formula": "Y44O82Si88", "method": "A stack is periodic, with two abrupt interfaces on Si(001), and has no native oxide, interlayer, hydrogen or fixed charge. The insulator has just enough extra anions to take the electrons of the faces' cut bonds. The insulator was melted and quenched between the faces by the learned potential PET-MAD, with every mass set to 25 u, under restraints that keep the channel whole, its back bonds free of anions, the anions apart and the film unpolarised. Then r²SCAN relaxed it for up to about eight steps at one k-point, with the channel's inner planes held, and lined up the two sides by the potentials at their atoms. The insulator's edges are medians over 6 cells of the glass alone, which PET-MAD quenched and r²SCAN relaxed. They are from PBE0 with 1/ε∞ of exact exchange, in one snapshot of PET-MAD's zero-point and 300 K vibrations. The channel's edges are HSE06's at r²SCAN's lattice, with the valence edge raised as spin–orbit coupling raises r²SCAN's. The code is our DFT code, but for the channel's lattice and spin–orbit shift and the glass's ε∞, which are VASP's.", "check_against_measurements": {"summary": "This method failed its check, against internal photoemission from one group on 12 channels and photoemission from seven groups on silicon. Between channels, a change in the insulator's conduction edge over the channel's valence edge was 0.68 eV off (root mean square), where 0.5 was allowed and predicting no change gives 0.70. A change of insulator was 0.69 eV off for electrons, against 0.64, and 0.87 for holes, against 0.92. Without silica, both were about twice as far off as predicting no change. Against internal photoemission, the conduction edges of insulators other than silica lay 0.5 eV too low on silicon, on average, and 0.5 eV too high on germanium. Barriers for holes were 0.7 eV too high on average, and Al₂O₃'s and HfO₂'s on silicon 0.9 to 2.3 eV too high. Nine of the alloy channels weren't compared, SiGe among them. The channel's gap, which the barrier for electrons subtracts, is unchecked, as are the density, the permittivity and the bonds.", "properties": {}}, "caveats": ["The potential feels no long-range field, and it sets where the ions near the interface end up, and so the interface's dipole. Melting eight pairs again in r²SCAN moved their mean barriers by up to 0.7 eV, and the standard errors leave that out.", "A stack has a gap if r²SCAN gives it over 0.3 eV at its one k-point. The others are averaged in, and the mean is unsound if they are the majority.", "By our own rule, a cell is partly crystallised if its cations' strongest Bragg peak is over half a perfect crystal's. Glassy ones have 0.15 to 0.4 of it, and some lie between.", "The hybrid's gaps of these glasses can miss those of real films by about 2 eV either way. Silica's is 9.9 eV against a measured 8.9 (Afanas'ev and Stesmans, 2000)."], "against_photoemission": "In this design's mean, the insulator's conduction edge over the channel's valence edge is 0.16 eV below the median of 2 series of measurements (whose values span 0.4 eV), and the barrier for holes is 0.18 eV below the median of 2 series of measurements (whose values span 0.8 eV).", "this_stack": {"electron_barrier_ev": 1.913, "hole_barrier_ev": 2.433, "r2scan_gap_at_one_k_point_ev": 1.254}, "mean_of_all_stacks": {"electron_barrier_ev": 1.638, "hole_barrier_ev": 2.708, "percent_with_a_gap": 100.0}, "partly_crystallised": true, "strongest_bragg_peak_of_the_cations": 0.615, "mean_atom_of_the_channel_faces": {"bonds_to_insulator_anions": 2.0, "bonds_to_insulator_cations": 0.0, "bonds_along_the_face": 0.0, "share_with_under_four_bonds": 0.0}, "largest_force_left_ev_angstrom": 0.079, "quench_ps": 13.8, "structure_from_learned_potential": {"lattice_angstrom": [[10.88, 0.0, 0.0], [0.0, 10.88, 0.0], [0.0, 0.0, 30.685]], "sites_fractional": [["Si", 0.007, 0.0456, 0.4443], ["Si", 0.2369, 0.2368, 0.4414], ["Si", 0.9872, 0.4672, 0.4434], ["Si", 0.2687, 0.7537, 0.4474], ["Si", 0.4787, 0.9697, 0.4456], ["Si", 0.7611, 0.276, 0.4456], ["Si", 0.5246, 0.5368, 0.4446], ["Si", 0.7376, 0.738, 0.4421], ["Si", 0.1265, 0.3717, 0.3964], ["Si", 0.3807, 0.1222, 0.4014], ["Si", 0.1162, 0.8742, 0.4069], ["Si", 0.3769, 0.6283, 0.3985], ["Si", 0.6234, 0.3843, 0.4012], ["Si", 0.8674, 0.1379, 0.3978], ["Si", 0.6233, 0.8736, 0.3988], ["Si", 0.8809, 0.6216, 0.4017], ["Si", 0.9995, 0.2501, 0.3526], ["Si", 0.2469, 0.9969, 0.3579], ["Si", 0.0014, 0.7515, 0.3572], ["Si", 0.2518, 0.5016, 0.3547], ["Si", 0.502, 0.252, 0.3567], ["Si", 0.7489, 0.0014, 0.3554], ["Si", 0.4999, 0.7515, 0.3534], ["Si", 0.752, 0.502, 0.3554], ["Si", 0.125, 0.125, 0.3102], ["Si", 0.375, 0.375, 0.3102], ["Si", 0.125, 0.625, 0.3102], ["Si", 0.375, 0.875, 0.3102], ["Si", 0.625, 0.125, 0.3102], ["Si", 0.875, 0.375, 0.3102], ["Si", 0.625, 0.625, 0.3102], ["Si", 0.875, 0.875, 0.3102], ["Si", 0.0, 0.0, 0.2659], ["Si", 0.25, 0.25, 0.2659], ["Si", 0.0, 0.5, 0.2659], ["Si", 0.25, 0.75, 0.2659], ["Si", 0.5, 0.0, 0.2659], ["Si", 0.75, 0.25, 0.2659], ["Si", 0.5, 0.5, 0.2659], ["Si", 0.75, 0.75, 0.2659], ["Si", 0.125, 0.375, 0.2216], ["Si", 0.375, 0.125, 0.2216], ["Si", 0.125, 0.875, 0.2216], ["Si", 0.375, 0.625, 0.2216], ["Si", 0.625, 0.375, 0.2216], ["Si", 0.875, 0.125, 0.2216], ["Si", 0.625, 0.875, 0.2216], ["Si", 0.875, 0.625, 0.2216], ["Si", 0.0, 0.25, 0.1773], ["Si", 0.25, 0.0, 0.1773], ["Si", 0.0, 0.75, 0.1773], ["Si", 0.25, 0.5, 0.1773], ["Si", 0.5, 0.25, 0.1773], ["Si", 0.75, 0.0, 0.1773], ["Si", 0.5, 0.75, 0.1773], ["Si", 0.75, 0.5, 0.1773], ["Si", 0.125, 0.125, 0.133], ["Si", 0.375, 0.375, 0.133], ["Si", 0.125, 0.625, 0.133], ["Si", 0.375, 0.875, 0.133], ["Si", 0.625, 0.125, 0.133], ["Si", 0.875, 0.375, 0.133], ["Si", 0.625, 0.625, 0.133], ["Si", 0.875, 0.875, 0.133], ["Si", 0.0015, 0.9978, 0.0861], ["Si", 0.2523, 0.2488, 0.0886], ["Si", 0.0012, 0.5003, 0.0887], ["Si", 0.2559, 0.7432, 0.0871], ["Si", 0.4995, 0.0006, 0.0903], ["Si", 0.7525, 0.2477, 0.0859], ["Si", 0.5013, 0.499, 0.0844], ["Si", 0.7511, 0.7487, 0.0884], ["Si", 0.1287, 0.3741, 0.045], ["Si", 0.38, 0.1254, 0.0451], ["Si", 0.1311, 0.8685, 0.0434], ["Si", 0.3791, 0.6238, 0.0365], ["Si", 0.6239, 0.3689, 0.0388], ["Si", 0.8796, 0.1212, 0.039], ["Si", 0.6205, 0.8733, 0.0467], ["Si", 0.878, 0.6272, 0.0432], ["Si", 0.9932, 0.272, 0.9977], ["Si", 0.2699, 0.9865, 0.0023], ["Si", 0.0263, 0.7276, 0.9974], ["Si", 0.231, 0.5057, 0.9957], ["Si", 0.5181, 0.217, 0.9948], ["Si", 0.7256, 0.0073, 0.0009], ["Si", 0.4851, 0.7831, 0.9952], ["Si", 0.7749, 0.4804, 0.9997], ["O", 0.0647, 0.4992, 0.487], ["O", 0.3333, 0.5941, 0.6384], ["O", 0.8021, 0.6494, 0.6908], ["O", 0.9099, 0.486, 0.6212], ["O", 0.2319, 0.5379, 0.8447], ["Y", 0.9413, 0.4822, 0.5488], ["O", 0.6275, 0.0822, 0.5707], ["O", 0.9997, 0.8053, 0.6371], ["O", 0.2751, 0.8401, 0.6064], ["O", 0.5775, 0.0597, 0.8739], ["O", 0.4114, 0.6181, 0.7875], ["Y", 0.1749, 0.2629, 0.7237], ["O", 0.4357, 0.3775, 0.5641], ["O", 0.9266, 0.5242, 0.7841], ["Y", 0.2773, 0.0542, 0.6377], ["O", 0.1182, 0.6189, 0.6838], ["Y", 0.1364, 0.1268, 0.5343], ["Y", 0.2976, 0.5964, 0.7183], ["Y", 0.4914, 0.1898, 0.5356], ["O", 0.2495, 0.4507, 0.9469], ["Y", 0.0742, 0.3159, 0.6201], ["O", 0.0961, 0.1036, 0.6058], ["O", 0.0, 0.3263, 0.6849], ["O", 0.3816, 0.893, 0.9815], ["O", 0.7665, 0.9327, 0.9567], ["O", 0.4461, 0.0582, 0.7684], ["O", 0.1299, 0.1338, 0.454], ["O", 0.1463, 0.9315, 0.5231], ["Y", 0.4377, 0.9108, 0.9005], ["Y", 0.6192, 0.5621, 0.7094], ["O", 0.0434, 0.2684, 0.9477], ["O", 0.3335, 0.0856, 0.5599], ["Y", 0.6688, 0.8747, 0.5432], ["Y", 0.6313, 0.0608, 0.6467], ["O", 0.3778, 0.2784, 0.8622], ["O", 0.4841, 0.7099, 0.6994], ["Y", 0.5228, 0.2405, 0.7318], ["O", 0.75, 0.7383, 0.8656], ["O", 0.451, 0.4382, 0.7107], ["Y", 0.8614, 0.1916, 0.7163], ["O", 0.731, 0.6785, 0.5602], ["O", 0.2748, 0.2826, 0.4908], ["O", 0.9836, 0.7692, 0.9483], ["Y", 0.0687, 0.4187, 0.8175], ["Y", 0.7444, 0.4066, 0.7983], ["O", 0.6896, 0.5879, 0.7739], ["O", 0.6135, 0.2488, 0.7964], ["O", 0.887, 0.3219, 0.8414], ["O", 0.5199, 0.0001, 0.4955], ["Y", 0.742, 0.3665, 0.6366], ["Y", 0.4144, 0.401, 0.6372], ["Y", 0.9701, 0.5232, 0.7134], ["Y", 0.8913, 0.3768, 0.9101], ["Y", 0.7899, 0.8445, 0.7205], ["O", 0.1425, 0.0148, 0.8001], ["Y", 0.2764, 0.7405, 0.8227], ["O", 0.1267, 0.617, 0.984], ["O", 0.7444, 0.2449, 0.9132], ["O", 0.557, 0.7639, 0.9487], ["Y", 0.3871, 0.4313, 0.8136], ["O", 0.1647, 0.4598, 0.7512], ["O", 0.6752, 0.0898, 0.719], ["Y", 0.9715, 0.8404, 0.5221], ["O", 0.9898, 0.2738, 0.5522], ["O", 0.4542, 0.9571, 0.6627], ["O", 0.6023, 0.5202, 0.6288], ["Y", 0.3337, 0.8816, 0.538], ["O", 0.3347, 0.2746, 0.769], ["O", 0.6299, 0.8497, 0.7662], ["O", 0.1411, 0.2514, 0.8533], ["Y", 0.9902, 0.1305, 0.8271], ["Y", 0.1527, 0.6116, 0.905], ["Y", 0.2688, 0.4774, 0.5195], ["O", 0.8104, 0.0407, 0.8255], ["O", 0.9785, 0.0441, 0.8928], ["Y", 0.4494, 0.7579, 0.6313], ["O", 0.1515, 0.472, 0.5768], ["Y", 0.9177, 0.6969, 0.8236], ["O", 0.993, 0.6769, 0.5615], ["O", 0.7584, 0.5333, 0.95], ["O", 0.79, 0.816, 0.4832], ["Y", 0.6278, 0.0348, 0.8018], ["O", 0.3668, 0.8694, 0.4572], ["O", 0.4544, 0.2518, 0.9487], ["O", 0.74, 0.3786, 0.5615], ["O", 0.9267, 0.0007, 0.7048], ["O", 0.6983, 0.2149, 0.4883], ["O", 0.7388, 0.88, 0.6447], ["Y", 0.1224, 0.9209, 0.9047], ["O", 0.1984, 0.0506, 0.9625], ["Y", 0.4432, 0.8845, 0.7337], ["O", 0.5796, 0.4626, 0.8453], ["Y", 0.1446, 0.6709, 0.6168], ["O", 0.9464, 0.0503, 0.4928], ["Y", 0.3069, 0.1228, 0.8178], ["O", 0.5525, 0.2498, 0.653], ["O", 0.2554, 0.2734, 0.6519], ["Y", 0.242, 0.233, 0.9168], ["Y", 0.7803, 0.0567, 0.8973], ["O", 0.083, 0.7693, 0.8529], ["O", 0.737, 0.371, 0.7162], ["O", 0.0048, 0.2344, 0.7647], ["O", 0.9842, 0.5349, 0.8778], ["Y", 0.6012, 0.5262, 0.5549], ["Y", 0.8369, 0.6953, 0.6215], ["O", 0.2575, 0.6901, 0.4954], ["Y", 0.5862, 0.6856, 0.8198], ["O", 0.9426, 0.7942, 0.7622], ["Y", 0.0974, 0.9182, 0.7409], ["O", 0.2615, 0.7938, 0.7498], ["O", 0.6348, 0.6351, 0.4592], ["O", 0.8722, 0.3758, 0.4608], ["O", 0.1993, 0.0558, 0.7013], ["O", 0.2798, 0.7739, 0.9008], ["O", 0.4996, 0.7815, 0.5619], ["O", 0.452, 0.8387, 0.8353], ["O", 0.8816, 0.3756, 0.99], ["O", 0.6203, 0.1071, 0.9846], ["Y", 0.5643, 0.2758, 0.8837], ["O", 0.2882, 0.0371, 0.8842], ["Y", 0.7639, 0.7325, 0.9339], ["Y", 0.9387, 0.988, 0.6321], ["Y", 0.8142, 0.1679, 0.5479], ["O", 0.8554, 0.9536, 0.5641], ["O", 0.818, 0.1725, 0.6326], ["O", 0.469, 0.4986, 0.4915]]}, "structure_after_r2scan": {"lattice_angstrom": [[10.88, 0.0, 0.0], [0.0, 10.88, 0.0], [0.0, 0.0, 30.685]], "sites_fractional": [["Si", 0.0075, 0.0446, 0.4446], ["Si", 0.2368, 0.2357, 0.4417], ["Si", 0.9867, 0.4664, 0.4435], ["Si", 0.2674, 0.755, 0.4473], ["Si", 0.4784, 0.9689, 0.4458], ["Si", 0.761, 0.2766, 0.4455], ["Si", 0.5234, 0.5372, 0.4448], ["Si", 0.7365, 0.7371, 0.4423], ["Si", 0.1263, 0.3713, 0.3967], ["Si", 0.3812, 0.1223, 0.4018], ["Si", 0.1148, 0.8736, 0.4073], ["Si", 0.3756, 0.6289, 0.3987], ["Si", 0.6222, 0.3844, 0.4017], ["Si", 0.8676, 0.1372, 0.3983], ["Si", 0.6233, 0.8732, 0.399], ["Si", 0.8804, 0.6211, 0.4021], ["Si", 0.9992, 0.2495, 0.3527], ["Si", 0.2467, 0.9967, 0.358], ["Si", 0.0006, 0.7507, 0.357], ["Si", 0.2515, 0.5011, 0.3547], ["Si", 0.502, 0.2519, 0.3565], ["Si", 0.7489, 0.0013, 0.3553], ["Si", 0.4997, 0.7513, 0.3534], ["Si", 0.7514, 0.5015, 0.3555], ["Si", 0.125, 0.125, 0.3102], ["Si", 0.375, 0.375, 0.3102], ["Si", 0.125, 0.625, 0.3102], ["Si", 0.375, 0.875, 0.3102], ["Si", 0.625, 0.125, 0.3102], ["Si", 0.875, 0.375, 0.3102], ["Si", 0.625, 0.625, 0.3102], ["Si", 0.875, 0.875, 0.3102], ["Si", 0.0, 0.0, 0.2659], ["Si", 0.25, 0.25, 0.2659], ["Si", 0.0, 0.5, 0.2659], ["Si", 0.25, 0.75, 0.2659], ["Si", 0.5, 0.0, 0.2659], ["Si", 0.75, 0.25, 0.2659], ["Si", 0.5, 0.5, 0.2659], ["Si", 0.75, 0.75, 0.2659], ["Si", 0.125, 0.375, 0.2216], ["Si", 0.375, 0.125, 0.2216], ["Si", 0.125, 0.875, 0.2216], ["Si", 0.375, 0.625, 0.2216], ["Si", 0.625, 0.375, 0.2216], ["Si", 0.875, 0.125, 0.2216], ["Si", 0.625, 0.875, 0.2216], ["Si", 0.875, 0.625, 0.2216], ["Si", 0.0, 0.25, 0.1773], ["Si", 0.25, 0.0, 0.1773], ["Si", 0.0, 0.75, 0.1773], ["Si", 0.25, 0.5, 0.1773], ["Si", 0.5, 0.25, 0.1773], ["Si", 0.75, 0.0, 0.1773], ["Si", 0.5, 0.75, 0.1773], ["Si", 0.75, 0.5, 0.1773], ["Si", 0.125, 0.125, 0.133], ["Si", 0.375, 0.375, 0.133], ["Si", 0.125, 0.625, 0.133], ["Si", 0.375, 0.875, 0.133], ["Si", 0.625, 0.125, 0.133], ["Si", 0.875, 0.375, 0.133], ["Si", 0.625, 0.625, 0.133], ["Si", 0.875, 0.875, 0.133], ["Si", 0.0012, 0.9979, 0.0865], ["Si", 0.2524, 0.2489, 0.089], ["Si", 0.0013, 0.5, 0.0888], ["Si", 0.2554, 0.7432, 0.0871], ["Si", 0.4993, 0.0008, 0.0905], ["Si", 0.7524, 0.2477, 0.086], ["Si", 0.5011, 0.4989, 0.0847], ["Si", 0.751, 0.7488, 0.0888], ["Si", 0.1288, 0.3736, 0.0454], ["Si", 0.3789, 0.1256, 0.0454], ["Si", 0.1299, 0.8689, 0.0437], ["Si", 0.3787, 0.6237, 0.0367], ["Si", 0.6231, 0.369, 0.0391], ["Si", 0.879, 0.1207, 0.0392], ["Si", 0.6206, 0.873, 0.0473], ["Si", 0.8773, 0.6276, 0.0436], ["Si", 0.9924, 0.2724, 0.9986], ["Si", 0.2699, 0.9861, 0.0029], ["Si", 0.0255, 0.7277, 0.998], ["Si", 0.2289, 0.5063, 0.9964], ["Si", 0.5175, 0.2164, 0.9953], ["Si", 0.7244, 0.0069, 0.0015], ["Si", 0.4851, 0.784, 0.9961], ["Si", 0.7748, 0.4803, 0.0003], ["O", 0.0639, 0.4983, 0.4875], ["O", 0.3326, 0.5942, 0.6389], ["O", 0.8021, 0.6511, 0.6911], ["O", 0.9094, 0.4858, 0.6218], ["O", 0.2305, 0.5381, 0.8445], ["Y", 0.94, 0.4815, 0.5492], ["O", 0.6256, 0.0834, 0.5711], ["O", 0.0004, 0.8075, 0.6367], ["O", 0.2751, 0.8401, 0.6067], ["O", 0.5756, 0.0599, 0.8735], ["O", 0.4099, 0.6187, 0.7879], ["Y", 0.1738, 0.2621, 0.7235], ["O", 0.4374, 0.3768, 0.5648], ["O", 0.925, 0.5248, 0.7842], ["Y", 0.2775, 0.0543, 0.6374], ["O", 0.1162, 0.618, 0.6834], ["Y", 0.1349, 0.1261, 0.5345], ["Y", 0.2959, 0.596, 0.718], ["Y", 0.4896, 0.191, 0.5355], ["O", 0.2478, 0.4508, 0.9477], ["Y", 0.0752, 0.3165, 0.6202], ["O", 0.0962, 0.1043, 0.6063], ["O", 0.0006, 0.3245, 0.6849], ["O", 0.3821, 0.8936, 0.9824], ["O", 0.7656, 0.9326, 0.9574], ["O", 0.4444, 0.0585, 0.7682], ["O", 0.131, 0.1318, 0.4546], ["O", 0.1447, 0.9305, 0.524], ["Y", 0.4357, 0.9109, 0.9006], ["Y", 0.619, 0.5627, 0.7092], ["O", 0.0428, 0.2671, 0.9486], ["O", 0.3322, 0.0852, 0.5597], ["Y", 0.6667, 0.8743, 0.5429], ["Y", 0.6307, 0.0612, 0.6469], ["O", 0.3769, 0.2787, 0.8624], ["O", 0.4833, 0.7101, 0.6997], ["Y", 0.5196, 0.2399, 0.7319], ["O", 0.7484, 0.7404, 0.8658], ["O", 0.4503, 0.4385, 0.7113], ["Y", 0.861, 0.1927, 0.7161], ["O", 0.7295, 0.6792, 0.5611], ["O", 0.2748, 0.282, 0.4911], ["O", 0.9828, 0.7702, 0.949], ["Y", 0.067, 0.4181, 0.8172], ["Y", 0.7433, 0.407, 0.7981], ["O", 0.6881, 0.588, 0.774], ["O", 0.6114, 0.2496, 0.7964], ["O", 0.8855, 0.3211, 0.8415], ["O", 0.5204, 0.9978, 0.4959], ["Y", 0.7409, 0.3665, 0.6364], ["Y", 0.4145, 0.4011, 0.6375], ["Y", 0.9682, 0.5223, 0.7132], ["Y", 0.8915, 0.3747, 0.9102], ["Y", 0.7883, 0.8465, 0.7205], ["O", 0.1417, 0.0138, 0.8004], ["Y", 0.2741, 0.7406, 0.8224], ["O", 0.1253, 0.6171, 0.9847], ["O", 0.7434, 0.2434, 0.9136], ["O", 0.5569, 0.7641, 0.9498], ["Y", 0.3859, 0.4315, 0.8134], ["O", 0.1636, 0.4597, 0.7512], ["O", 0.6747, 0.0896, 0.7194], ["Y", 0.9699, 0.8399, 0.5228], ["O", 0.988, 0.2731, 0.553], ["O", 0.4542, 0.957, 0.6626], ["O", 0.6009, 0.52, 0.6291], ["Y", 0.3331, 0.8815, 0.5379], ["O", 0.3323, 0.2744, 0.7695], ["O", 0.6277, 0.8502, 0.7664], ["O", 0.1394, 0.2515, 0.8537], ["Y", 0.9887, 0.13, 0.8272], ["Y", 0.151, 0.6119, 0.9047], ["Y", 0.2665, 0.4784, 0.5187], ["O", 0.8083, 0.0431, 0.8256], ["O", 0.9757, 0.0431, 0.8929], ["Y", 0.4487, 0.7578, 0.6314], ["O", 0.1516, 0.4715, 0.5769], ["Y", 0.9154, 0.6975, 0.8234], ["O", 0.9912, 0.6762, 0.562], ["O", 0.7571, 0.5331, 0.9507], ["O", 0.7887, 0.8144, 0.4838], ["Y", 0.6261, 0.0355, 0.8013], ["O", 0.3651, 0.8705, 0.4577], ["O", 0.4542, 0.2508, 0.9492], ["O", 0.7394, 0.3796, 0.562], ["O", 0.9267, 0.0022, 0.705], ["O", 0.6981, 0.2159, 0.4885], ["O", 0.7399, 0.8814, 0.6457], ["Y", 0.1206, 0.921, 0.9049], ["O", 0.1988, 0.0497, 0.963], ["Y", 0.4409, 0.8851, 0.7334], ["O", 0.579, 0.4623, 0.8452], ["Y", 0.1445, 0.6715, 0.6166], ["O", 0.9469, 0.0498, 0.4931], ["Y", 0.3057, 0.1228, 0.8181], ["O", 0.5523, 0.2504, 0.6541], ["O", 0.2559, 0.2736, 0.6525], ["Y", 0.2418, 0.2329, 0.9168], ["Y", 0.7774, 0.0553, 0.8971], ["O", 0.081, 0.7673, 0.8535], ["O", 0.7391, 0.3733, 0.7159], ["O", 0.004, 0.2351, 0.7651], ["O", 0.9825, 0.5337, 0.878], ["Y", 0.5996, 0.527, 0.555], ["Y", 0.8375, 0.6969, 0.6218], ["O", 0.2563, 0.6907, 0.4953], ["Y", 0.5845, 0.6871, 0.8194], ["O", 0.9408, 0.7968, 0.7627], ["Y", 0.0963, 0.9183, 0.7408], ["O", 0.2595, 0.7929, 0.7497], ["O", 0.6338, 0.6351, 0.46], ["O", 0.8713, 0.3763, 0.4614], ["O", 0.2005, 0.0551, 0.7014], ["O", 0.278, 0.7751, 0.9012], ["O", 0.4982, 0.7797, 0.562], ["O", 0.4491, 0.8382, 0.8358], ["O", 0.8817, 0.376, 0.9906], ["O", 0.6192, 0.1064, 0.9854], ["Y", 0.5642, 0.2763, 0.883], ["O", 0.2866, 0.0376, 0.8848], ["Y", 0.7626, 0.7319, 0.934], ["Y", 0.938, 0.9896, 0.6323], ["Y", 0.8122, 0.1678, 0.5477], ["O", 0.8531, 0.9538, 0.5646], ["O", 0.8165, 0.1725, 0.6334], ["O", 0.4676, 0.4978, 0.4917]]}, "definitions": "The barrier for holes is the channel's valence edge less the insulator's, and that for electrons is the insulator's conduction edge less the channel's. By our own rule, the glass's valence edge passes over one filled level for every 20 anions, which in oxides usually puts it 0.2 to 0.7 eV under the highest, and with nitrogen can put it further. Its conduction edge passes over up to as many empty levels that are spread over fewer than ten atoms.", "run_times": ["r²SCAN and HSE06 on the channel's crystal in our DFT code (8 atoms): 26 s on 16 vCPUs (Intel Xeon).", "melt, quench and vibrations of the glass with PET-MAD, 6 runs (100 atoms): 794 to 1,457 s each on 4 vCPUs (AMD EPYC, Intel Xeon).", "r²SCAN relaxation of the glass in our DFT code, 6 runs (100 atoms): 71 to 793 s each on 16 vCPUs (AMD EPYC, Intel Xeon).", "levels of the glass in our DFT code, once with HSE06 and twice with dielectric-dependent PBE0, 6 runs (100 atoms): 268 to 374 s each on 16 vCPUs (AMD EPYC, Intel Xeon).", "melt and quench of the insulator on the channel with PET-MAD, 10 runs (214 atoms): 526 to 1,783 s each on 16 vCPUs (AMD EPYC, Intel Xeon).", "r²SCAN relaxation of the stack in our DFT code, 10 runs (214 atoms): 92 to 303 s each on 16 vCPUs (AMD EPYC, Intel Xeon)."]}